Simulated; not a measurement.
{"formula": "Ba6In2Sn", "space_group": "Immm", "property": "Bader charges", "method": {"name": "r²SCAN, with Bader's analysis of the density", "program": "our DFT code", "known_error": "In our tests on over 100 crystals, our DFT code's and VASP's mean charges of an element differed by 0.01 e in the median, and by about 0.3 e at most, in perchlorates, where our DFT code's match a calculation with all the electrons."}, "notes": ["Sites are numbered by element in the order of the structure's list, and are given only where an element's atoms differ by 0.05 e or more.", "A Bader charge is not an oxidation state: in a salt it's usually smaller, and in an alloy it also counts how the atoms share the space.", "Our own script averages the atoms' charges, and gives any maximum of the density on a bond between two like atoms of a non-metal or metalloid to those atoms.", "The values leave out spin–orbit coupling."], "caution": "Some of these results are doubtful; see the notes after them.", "values": {"mean_charges_e": null}, "structure": {"cell": {"a": 11.332, "b": 11.824, "c": 12.667}, "sites": [["Ba", "8l", 0, 0.3128, 0.2503], ["Ba", "8m", 0.1915, 0, 0.1585], ["Ba", "8n", 0.2721, 0.3263, 0], ["In", "4g", 0, 0.171, 0], ["In", "4i", 0, 0, 0.3822], ["Sn", "2b", 0, 0.5, 0.5], ["Sn", "2d", 0.5, 0, 0.5]], "relaxed_in": "r²SCAN", "starting_structure": "a calculated one from the Alexandria database"}, "ground_state": {"method": "r²SCAN", "program": "our DFT code", "energy_above_hull_meV_per_atom": 87, "magnetic_order": "ferromagnetic", "kind_of_order_is_decided_in_this_method": false}, "notes_on_the_results": {"notes": ["A run for this analysis departs from the ground state's: a moment differs by 0.93 μB. So one of the two isn't converged, or they are in different states. For that reason its figures, which follow, don't count as the crystal's values.", "Bader charges, in e, as each element's mean: Ba +0.94, In −1.65 and Sn −2.12.", "The density has maxima away from the nuclei, whose 0.24 electrons per formula unit belong to no atom.", "Where an element's atoms differ, their charges by site are: Ba1 +0.88, Ba2 +0.93, Ba3 +1.02, In1 −1.69, In2 −1.62, Sn1 −2.31 and Sn2 −1.93.", "The atoms' regions have mean volumes, in Å³, of: Ba 39.9, In 53.3 and Sn 71.8.", "The remaining notes are on the crystal's structure and ground state.", "DFT often gives a metal weak moments that the real one lacks, so this one's may not be real."]}, "run_times": {"this_property": ["Our DFT code, r²SCAN single point with Bader charges, 2 runs (18 atoms, 108 k-points, spin-polarised): 5.8 to 11 min each on 16 vCPUs (Intel Xeon)."]}}